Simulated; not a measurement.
{"formula": "Ac3PtO6", "space_group": "P2/m", "property": "electric field gradients and quadrupole couplings", "method": {"name": "r²SCAN", "program": "dft", "known_error": "In our tests on 74 crystals, none a known magnet or with a U, 83 quadrupole couplings lay typically 10% from the measured ones, but small ones can be far off, and in four salts with nearly degenerate d orbitals Fe's Mössbauer splittings were mostly 1.6 to 3 times too large."}, "notes": ["The gradients are for atoms at rest. Vzz is the tensor's principal value of largest size. A coupling is the size of eQVzz/h, for the isotope's tabulated quadrupole moment Q (Stone, IAEA, INDC(NDS)-0833, 2021). A site's number counts its element's sites in the structure's order.", "Spin–orbit coupling is left out, which can move the gradients at and beside Pt. In our tests it moved some heavy elements' by next to nothing, and Bi's in Bi₂Se₃ by over half.", "We haven't compared a gradient at Ac1 and Ac2 with measurement, so the known error doesn't cover it.", "The gradients are those of the magnetic state, whose order, uneven filling of the orbitals or slight distortion can give a site a gradient or an asymmetry that the structure's symmetry forbids. Where it makes a site's atoms differ, the largest is given. An NQR line leaves out the hyperfine field of that order, which would split it.", "The remaining notes are on the crystal's structure and ground state.", "The magnetic orders were compared without spin–orbit coupling, which is strong on Pt, and can change which is lowest.", "r²SCAN can choose the wrong magnetic order, or give one to a crystal that really has none."], "caution": "The crystal's structure or ground state is in some doubt; see the notes after the results.", "values": {"sites": {"Pt": {"Vzz_1e21_V_per_m2": null}, "Ac1": {"Vzz_1e21_V_per_m2": -34.9, "asymmetry": 0.34}, "Ac2": {"Vzz_1e21_V_per_m2": 20.2, "asymmetry": 0.59}, "O1": {"Vzz_1e21_V_per_m2": 1.64, "asymmetry": 0.26, "Vzz_axis": "along a", "isotope": "17O", "quadrupole_coupling_size_MHz": 1.02, "highest_NQR_line_MHz": 0.3}, "O2": {"Vzz_1e21_V_per_m2": 8.78, "asymmetry": 0.47, "Vzz_axis": "towards a neighbouring Pt", "isotope": "17O", "quadrupole_coupling_size_MHz": 5.43, "highest_NQR_line_MHz": 1.57}}}, "structure": {"cell": {"a": 4.193, "b": 5.818, "c": 7.116, "beta": 103.83}, "sites": [["Pt", "1a", 0, 0, 0], ["Ac", "1c", 0, 0, 0.5], ["Ac", "2n", 0.3833, 0.5, 0.2201], ["O", "2l", 0.5, 0.2538, 0.5], ["O", "4o", 0.1346, 0.2448, 0.8399]], "relaxed_in": "r²SCAN", "starting_structure": "a guess, made by putting other elements into another crystal's structure, and relaxing or resizing it with learned potentials"}, "ground_state": {"method": "r²SCAN", "program": "dft", "energy_above_hull_meV_per_atom": 0, "magnetic_order": "antiferromagnetic"}, "notes_on_the_results": {"notes": ["In 10²¹ V/m², Vzz comes out as −24.6 (asymmetry 0.15) at Pt. That isn't given as a value, since it's what is left of large parts that cancel, on which our codes have disagreed.", "By Löwdin's projections, O1's p orbital along the axis of Vzz holds 1.60 electrons, and the two across it 1.62 each on average; O2's p orbital along the axis of Vzz holds 1.50 electrons, and the two across it 1.68 each on average. These counts move charge from anions to cations, so they compare only between sites with like neighbours, and to about 0.03 electron. In our tests an imbalance of under 0.2 electron followed the gradient poorly.", "The remaining notes are on the crystal's structure and ground state.", "Without a U, the gap in r²SCAN of a compound with moments on an open d shell can be several times too narrow."]}, "run_times": {"this_property": ["r²SCAN single point with electric field gradients (20 atoms, 112 k-points, spin-polarised): 62 s on 16 vCPUs (Intel Xeon).", "r²SCAN single point (20 atoms, 112 k-points, spin-polarised): 2.1 min on 16 vCPUs (Intel Xeon).", "Together these used 50 vCPU-minutes."]}}